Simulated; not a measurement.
{"formula": "SrCa2Zn", "space_group": "Cmcm", "property": "magnetic ground state among collinear orders", "method": {"name": "r²SCAN", "program": "dft", "known_error": "On metals with no moment on V to Ni or in an f shell in our tests, it told rightly whether a magnet has a net moment or is an antiferromagnet in 4 of 7, gave moments to 7 of 18 that have no magnetic order, and made weak magnets' moments several times too large. Its competing phases and elements may have used any of our builds. Put on one zero, their energies agreed within 0.13 meV per atom in nine of ten, but about one magnetic run in fifty ended in another state."}, "notes": ["The moments are spins alone, and a site's is that within a sphere whose radius is about 0.4 of its atom's shortest bond.", "r²SCAN can give a metal moments that are too large, or that the real one lacks, and can choose the wrong order."], "caution": "Some of these results are doubtful; see the notes after them.", "structure": {"cell": {"a": 4.294, "b": 13.421, "c": 10.381}, "sites": [["Sr", "4c", 0, 0.0687, 0.25], ["Ca", "8f", 0, 0.3511, 0.064], ["Zn", "4c", 0, 0.7559, 0.25]], "relaxed_in": "r²SCAN", "starting_structure": "a calculated one from the Alexandria database"}, "values": {"magnetic_order": "ferromagnetic", "kind_of_order_is_decided_in_this_method": true, "net_moment_μB_per_formula_unit": 0.31, "magnetisation_T": 0.024, "site_moments_μB": {"Zn": 0.15}, "spin_polarisation_at_fermi_level_percent": -6, "list_of_orders": [{"order": "parallel spins (0.1 μB on Zn)", "energy_meV_per_magnetic_atom": 0}, {"order": "no moments", "energy_meV_per_magnetic_atom": 28}]}, "ground_state": {"method": "r²SCAN", "program": "dft", "energy_above_hull_meV_per_atom": 23}, "notes_on_the_results": {"notes": ["By their coarse meshes of k-points, the list's energies can be several meV off.", "The polarisation is averaged over about 0.1 eV, and is negative since it favours the minority spin.", "The crystal's relaxation moved far from the starting structure.", "This is the lowest state found from seven collinear starts. The list's distances and energies, per Zn, are from rougher runs with fewer k-points, on the structure relaxed from parallel spins. With the two compared states relaxed and with the full k-points, the best other state lies 22 meV per Zn higher."]}}